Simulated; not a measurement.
{"formula": "ScPS", "space_group": "Pnma", "property": "plasma frequency and Fermi velocity", "method": {"name": "r²SCAN", "program": "The DFT code and BoltzTraP2 26.3.1", "known_error": "In our tests on 28 metals, its plasma frequencies missed the measured ones by 13% in the median and were mostly too high, most of all in the magnets Fe and FeSn, at 1.7 and 2.6 times the measured."}, "notes": ["BoltzTraP2 interpolated the bands from 440 irreducible k-points. The sums over the Fermi surface are at 300 K, without spin–orbit coupling. The plasma frequency is Drude's, unscreened. All electrons are taken to have one mean free path λ, which isn't calculated. Correlations that make electrons heavier are left out."], "caution": "Some of these results are doubtful; see the notes after them.", "values": {"plasma_frequency_eV": 0.77, "rms_fermi_velocity_1e5_m_per_s": 2.83, "resistivity_times_mean_free_path_1e-16_ohm_m2": 252, "lowest_plasma_frequency_eV": 0.5, "highest_plasma_frequency_eV": 0.91, "resistivity_times_mean_free_path_along_best_axis_1e-16_ohm_m2": 180, "resistivity_times_mean_free_path_along_worst_axis_1e-16_ohm_m2": 589}, "structure": {"cell": {"a": 6.642, "b": 3.49, "c": 8.821}, "sites": [["Sc", "4c", 0.2142, 0.25, 0.1655], ["P", "4c", 0.0966, 0.25, 0.4617], ["S", "4c", 0.0808, 0.25, 0.846]], "relaxed_in": "r²SCAN", "starting_structure": "a calculated one from the Alexandria database"}, "ground_state": {"method": "r²SCAN", "program": "dft", "energy_above_hull_meV_per_atom": 83, "magnetic_order": "none"}, "notes_on_the_results": {"notes": ["The plasma frequency is 0.91 eV along b, 0.82 along a and 0.50 along c, with a root mean square of 0.77. On their own k-mesh, these sums have 0.048 states per eV and atom at the Fermi level.", "The resistivity times λ is 180 × 10⁻¹⁶ Ω m² along b, 214 along a and 589 along c, with a harmonic mean of 252.", "In this method it has few carriers, whose number rests on a slight overlap of the bands, so these figures are only rough.", "The remaining notes are on the crystal's structure and ground state.", "Another structure of this formula, one built by analogy with a form of YPS, in space group Cmce, lies 52 meV per atom below the crystal.", "The ground state's bands, in r²SCAN, touch or overlap only slightly, and that functional can close a real gap."]}, "run_times": {"this_property": ["r²SCAN single point with band energies, 5 runs (12 atoms, 240 k-points): from 10 s (bands at 180 k-points) to 12 s (bands at 320 k-points) on 16 vCPUs (AMD EPYC), summing to 54 s.", "BoltzTraP2, band interpolation and Boltzmann transport, 3 runs (12 atoms, 4 bands): from 2 s (75 irreducible k-points) to 4 s (440 irreducible k-points) on 4 vCPUs (AMD EPYC), summing to 9 s.", "Together these used 15 vCPU-minutes."]}}